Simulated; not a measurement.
{"formula": "MnTiTeO6", "space_group": "P-31c", "property": "band gap", "method": {"name": "HSE06, without phonons or spin–orbit coupling, but for the values that name the coupling", "program": "dft", "known_error": "In our tests on 44 magnetic insulators of 3d metals, HSE06 missed the measured gap, mostly an edge of absorption, by 0.7 eV on average, and was usually too wide."}, "notes": ["Excitations within a partly filled d shell can absorb light far below this gap.", "That is with the moments along c, and is only an estimate, since a magnet's band edges may be other states in the two methods.", "The remaining notes are on the crystal's structure and ground state.", "r²SCAN+U can choose the wrong magnetic order, or give one to a crystal that really has none."], "structure": {"cell": {"a": 5.12, "c": 9.267}, "sites": [["Mn", "2b", 0, 0, 0], ["Ti", "2c", "1/3", "2/3", 0.25], ["Te", "2d", "2/3", "1/3", 0.25], ["O", "12i", 0.0064, 0.3643, 0.6366]], "relaxed_in": "r²SCAN+U (U = 1.7 eV on Mn and 1.4 eV on Ti)", "starting_structure": "a calculated one from the Alexandria database"}, "values": {"band_gap_eV": 3.08, "gap_type": "indirect", "valence_top_at": "L", "conduction_bottom_at": "Γ", "least_direct_gap_eV": 3.31, "least_direct_gap_at": "Γ", "band_gap_with_spin_orbit_eV": 3.08, "sizes_of_the_largest_moments_within_atomic_spheres_μB": {"Mn": 4.36}}, "ground_state": {"method": "r²SCAN+U", "program": "dft", "energy_above_hull_meV_per_atom": 30, "band_gap_eV": 2.13, "band_gap_with_spin_orbit_eV": 2.13, "magnetic_order": "antiferromagnetic"}, "notes_on_the_results": {"notes": ["Spin–orbit coupling doesn't change the gap in r²SCAN+U on this structure, and so is taken not to change HSE06's."]}, "run_times": {"this_property": ["HSE06 single point with band energies (18 atoms, 48 k-points, bands at 4 k-points, spin-polarised): 65 s on 16 vCPUs (AMD EPYC)."]}}